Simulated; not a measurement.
{"formula": "NaBr2Cl6", "space_group": "C2/c", "property": "relaxed structure and formation energy", "method": {"name": "r²SCAN+rVV10", "program": "dft", "known_error": "On compounds with a large volume per atom in our tests, it missed measured formation enthalpies by 0.06 eV per atom and volumes by 1.7% on average. Its competing phases and elements may have used any of our builds. Put on one zero, their energies agreed within 0.13 meV per atom in nine of ten, but about one magnetic run in fifty ended in another state."}, "notes": ["A label such as Cl1 counts that element's sites, in the structure's order.", "The formation energy is relative to bcc Na, solid Br₂ and Cl₂ molecules.", "Our list of phases has no other structure of this formula, so none was compared.", "Its gap is called direct or indirect in the zone of the magnetic cell, which is twice as large as the crystal's primitive cell and folds its bands.", "r²SCAN+rVV10 can choose the wrong magnetic order, or give one to a crystal that really has none."], "caution": "Some of these results are doubtful; see the notes after them.", "values": {"formation_energy_eV_per_atom": -0.519, "energy_above_hull_meV_per_atom": 85, "cohesive_energy_eV_per_atom": 1.85, "band_gap_eV": 0.2, "gap_is_direct": true, "least_direct_gap_eV": 0.2, "density_g_per_cm3": 2.4, "volume_Å3_per_atom": 30.46, "magnetic_order": "antiferromagnetic", "kind_of_order_is_decided_in_this_method": true, "net_moment_μB_per_formula_unit": 0.0, "dimensions_of_bonding": 3, "is_polar": false, "nearest_neighbours_Å": {"Cl–Cl": 2.01, "Br–Cl": 2.27, "Na–Cl": 2.76}, "neighbours": {"Na": "6 Cl (2 at 2.76, 2 at 2.78 and 2 at 2.83 Å)", "Br": "2 Cl at 2.27 and 2.48 Å (175° apart)", "Cl1": "1 Cl at 2.01 Å", "Cl2": "1 Br at 2.27 Å and 1 Na at 2.83 Å", "Cl3": "1 Br at 2.48 Å and 2 Na at 2.76 and 2.78 Å"}, "lowest_mixture_of_other_formulas": [{"formula": "BrCl", "space_group": "Cmcm", "share_of_atoms": 0.444, "formation_energy_eV_per_atom": -0.132, "structure_is_from": "the Materials Project"}, {"formula": "Cl2", "space_group": "Cmce", "share_of_atoms": 0.333, "formation_energy_eV_per_atom": -0.207, "structure_is_from": "the Materials Project"}, {"formula": "NaCl", "space_group": "Fm-3m", "share_of_atoms": 0.222, "formation_energy_eV_per_atom": -2.147, "structure_is_from": "the Materials Project"}], "energy_above_that_mixture_meV_per_atom": 85}, "structure": {"cell": {"a": 10.434, "b": 14.115, "c": 7.542, "beta": 99.19}, "sites": [["Na", "4e", 0, 0.0732, 0.25], ["Br", "8f", 0.218, 0.3233, 0.2292], ["Cl", "8f", 0.0884, 0.4815, 0.4753], ["Cl", "8f", 0.0822, 0.2248, 0.0494], ["Cl", "8f", 0.1441, 0.058, 0.5886]], "relaxed_in": "r²SCAN+rVV10", "before_relaxation": {"source": "a calculated one from the Alexandria database", "space_group": "C2/c", "cell": {"a": 10.677, "b": 14.701, "c": 7.98, "beta": 99.43}, "sites": [["Na", "4e", 0, 0.071, 0.25], ["Br", "8f", 0.2324, 0.3226, 0.2372], ["Cl", "8f", 0.0862, 0.4825, 0.4758], ["Cl", "8f", 0.0999, 0.2214, 0.0753], ["Cl", "8f", 0.1406, 0.0605, 0.5879]]}}, "notes_on_the_results": {"notes": ["DFT reaches this structure both by itself and after a learned potential has taken the relaxation's first steps. No distortion of lower symmetry was looked for, except any that an order of spins or orbitals brings, so the crystal may be unstable against one.", "The hull is built from a list of measured and predicted phases of these elements, in the same method. Most of those were relaxed by a learned potential and then loosely by DFT, which in a few left the potential's cell as it was. Unlike the crystal, the competing phases and elements weren't searched for opposed orders of spins that no one atom holds, which could lower some of them.", "Through its 6 Cl, Na shares edges with 2 Na. That count leaves out Br.", "Each spin is spread over several atoms or lies between them. The spin density's absolute value adds up to 0.91 μB per formula unit, and the moments within atomic spheres, without their signs, to 0.58. The state that counts as parallel spins has a net moment of 1.00 μB per formula unit.", "In r²SCAN+rVV10, a gap as narrow as this crystal's is often half the real one, or less."]}, "run_times": {"relaxation_and_ground_state": ["The learned potential PET-MAD, first guess at the structure, which DFT may not use (18 atoms): 15 s on 4 vCPUs (Intel Xeon).", "r²SCAN+rVV10 single point, 17 runs: from 6 s (18 atoms, 60 k-points, light settings) to 50 s (18 atoms, 60 k-points, spin-polarised, light settings) on 16 vCPUs (Intel Xeon), summing to 8.0 min.", "r²SCAN+rVV10 relaxation, 5 runs (18 atoms): from 20 s (200 k-points, 2 steps) to 78 s (80 k-points, spin-polarised, 12 steps) on 16 vCPUs (Intel Xeon), summing to 3.4 min.", "r²SCAN+rVV10 single point, 20 runs (spin-polarised): from 10 s (18 atoms, 18 k-points, light settings) to 4.9 min (36 atoms, 40 k-points) on 4 vCPUs (Intel Xeon), summing to 25 min.", "r²SCAN+rVV10 single point, 2 runs (36 atoms, 96 k-points, spin-polarised): 47 to 81 s each on 16 vCPUs (Intel Xeon).", "r²SCAN+rVV10 relaxation (36 atoms, 40 k-points, spin-polarised, 6 steps): 3.8 min on 16 vCPUs (Intel Xeon).", "r²SCAN+rVV10 single point with band energies, 3 runs (36 atoms, 40 k-points, spin-polarised): from 58 s (bands at 10 k-points) to 3.6 min (bands at 78 k-points) on 16 vCPUs (Intel Xeon), summing to 6.7 min.", "Together these used 8.1 vCPU-hours."]}}